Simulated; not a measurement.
{"property": "adsorption energy beyond DFT", "adsorbate": "WF6", "adsorbate_name": "tungsten hexafluoride", "adsorbate_formula": "F6W", "surface": "α-cristobalite SiO₂(101) with 4.9 single silanols per nm²", "series": ["Adsorption of compounds of W on α-cristobalite SiO₂(101) with 4.9 single silanols per nm², changing the ligands", "Adsorption of the compounds MF6 on α-cristobalite SiO₂(101) with 4.9 single silanols per nm², changing the central atom M", "Adsorption of WF6 on hydroxylated crystalline oxides, changing the oxide", "Adsorption of WF6 on hydroxylated SiO₂, changing its form and face", "Adsorption of WF6 on the metals, nitrides and oxides that meet in selective deposition, changing the surface", "Adsorption of WF6 on α-cristobalite SiO₂(101), changing how the surface is ended"], "definition": "The energy of the slab with one adsorbate, less those of the relaxed clean slab and the free adsorbate, so that a negative one means binding. It has no zero-point, thermal or spin–orbit term.", "slab": "The slab was cut from the bulk crystal, with two sheets of tetrahedra. Its lowest layers are held at the bulk's places, and their cut bonds are capped with H. Its top was annealed with the learned potential PET-MAD-S 1.6, and r²SCAN+rVV10 then chose among several forms. Its cell has 64 O, 32 Si and 16 H, and one adsorbate on one side, which is 0.61 per nm².", "structures": "A value beyond DFT is from single points on r²SCAN+rVV10's lattice and structures, and not at its own minimum. The structure with the adsorbate is the lowest found in which it stays whole, from poses that learned potentials proposed. No atom of it is within bonding distance of the surface, and it has no ordinary hydrogen bond.", "methods": {"RPA": "Exact exchange and the RPA's correlation on PBEsol's orbitals, with PAW, cutoffs of 570 eV for the orbitals and 200 eV for the response, and the DFT code's own corrections for that cutoff and for the mesh. It takes the whole slab, without spin, in a cell 22 Å high, with the Γ point, and the free adsorbate in a box. rSE adds renormalised single excitations.", "CCSD(T)-corrected": "The slab's value in RPA+rSE, plus CCSD(T)'s less RPA+rSE's on the slab's atoms that lie round the adsorbate, which are cut alike from the clean slab. With H on their 10 cut bonds they make the cluster H12O8Si5. CCSD(T) is MP2, extrapolated from triple- and quadruple-zeta sets with half of the counterpoise correction, plus its difference from MP2 in the smaller set, with frozen cores, frozen natural orbitals and a tolerance of 1 meV. The sets are correlation-consistent, with diffuse functions on F and O, and core–valence ones on W, with a pseudopotential past Ni. The cluster's RPA is extrapolated like its MP2, and its functionals take the larger set.", "the functionals": "Plane-wave PAW DFT, with a dipole correction and Gaussian smearing of 0.01 eV, extrapolated to none. r²SCAN+rVV10 relaxed the slabs at a cutoff of 570 eV with the Γ point. rev-vdW-DF2, RPBE-D3, HSE06-D3 and ωB97M-V are self-consistent single points on those structures, at 510 eV (570 for ωB97M-V). D3 is the dftd3 library's, with zero damping for RPBE and Becke–Johnson damping for HSE06. The free adsorbate is in a box, at Γ. The DFT code's cutoffs are the middle of a smooth edge, and its single points have its search for lower electronic states. The slab's runs have no spin, and that with the adsorbate was tested for a magnetic state."}, "known_errors": {"beyond DFT": "This sort of face and adsorbate is unchecked against measurements. Against 14 measured energies of small molecules on hydroxylated silica, CCSD(T)-corrected erred by 0.43 eV (79%) on average, nearly all by binding too strongly, which missed our marks; r²SCAN+rVV10 erred by 0.51 eV (95%) in the same cases. All but one set a powder against the best site of one patch of glass, which is a hollow or a strained Si. In tests of convergence alone, a finer mesh or a higher response cutoff moved the RPA by 0.01 eV (1%) on average. A larger cluster moved the corrected value by 0.01 eV (1%). It also keeps the difference between RPA+rSE in plane waves and in Gaussians, which was 0.02 eV (2%) on average and 0.09 eV at most.", "the functionals": "Against 14 measured energies of small molecules on hydroxylated silica, r²SCAN+rVV10 failed our check. It missed them by 0.51 eV on average (95% of their mean), mostly binding too strongly, and changes between like cases by 0.30 eV (326%). The other methods' errors in the energies were 83% in rev-vdW-DF2, 78% in RPBE-D3, 101% in HSE06-D3 and 93% in ωB97M-V. All but one of those cases set a powder against the best site of a small patch of glass, which has deep hollows and strained Si. They leave out additions across a Si–O bond, by a rule made after the first results. On quartz, the one crystal, r²SCAN+rVV10's error was 5%. None of those adsorbates had F or W. In 76 adsorptions of molecules on silicon and, less often, its oxide and nitride, mostly weak ones, the mean differences from our values corrected to CCSD(T) were 8% (0.05 eV) for r²SCAN+rVV10, 10% for rev-vdW-DF2, 12% for ωB97M-V, 15% for RPBE-D3 and 17% for HSE06-D3. In 70 random cases, two searches that were at least as thorough as this one differed by over 0.05 eV in five (by up to 1.2 eV, or about 50%), and in a sixth only one of them found a minimum with the molecule whole. So a lower structure is missed in a few per cent or more. In 25 cases, 1.3 to 2 times the area moved the energy by 0.02 eV on average (1%), and 0.19 at most. In 27 cases on nine crystalline faces, a slab half as thick again moved it by 0.01 eV on average (1%) and 0.08 at most, but on rutile TiO₂(110) the thickness moved it by up to 0.3 eV (12%)."}, "adsorption_energy_eV": {"CCSD(T)-corrected": -0.31, "RPA+rSE": -0.35, "RPA": -0.26, "r²SCAN+rVV10": -0.38, "rev-vdW-DF2": -0.26, "RPBE-D3": -0.31, "HSE06-D3": -0.4, "ωB97M-V": -0.35}, "agreement": "All the methods agree on the sign.", "by_how_much_each_binds_more_than_that_CCSD(T)_value_percent": {"RPA+rSE": 13, "RPA": -16, "r²SCAN+rVV10": 23, "rev-vdW-DF2": -16, "RPBE-D3": 0, "HSE06-D3": 29, "ωB97M-V": 13}, "parts_of_RPA+rSE_eV": {"without_correlation": 0.28, "RPA_correlation": -0.54, "single_excitations": -0.09}, "the_cluster": {"adsorption_energy_on_it_alone_eV": {"r²SCAN+rVV10": -0.3, "ωB97M-V": -0.26, "Hartree–Fock": 0.15, "MP2": -0.22, "RPA": -0.2, "RPA+rSE": -0.3, "CCSD(T)": -0.26}, "the_slab's_CCSD(T)_value_with_r²SCAN+rVV10_in_place_of_RPA+rSE_eV": -0.33, "whole_counterpoise_correction_of_extrapolated_MP2_eV": 0.029, "largest_T1_diagnostic": 0.022, "structure": {"about": "In Å, with z along the outward normal. The cluster's last 10 H are its caps.", "adsorbate": ["W 0.00 0.00 0.00", "F 0.41 -1.45 1.06", "F -0.44 1.46 -1.03", "F -1.04 -1.09 -1.08", "F 1.45 -0.37 -1.06", "F -1.47 0.32 1.06", "F 1.04 1.07 1.07"], "cluster": ["O 2.39 2.51 -4.93", "Si 2.60 -1.48 -4.27", "Si -1.12 1.69 -4.27", "O 0.35 1.09 -3.98", "O 2.72 0.09 -3.92", "Si 1.90 1.47 -3.78", "O -1.05 -2.40 -3.78", "Si 0.27 -3.26 -3.43", "Si -3.46 -0.07 -3.42", "O 1.54 -2.26 -3.34", "O -2.19 0.92 -3.33", "O 2.17 2.16 -2.33", "H 3.09 2.13 -2.02", "O -3.83 -0.76 -1.99", "H -3.27 -1.47 -1.67", "H 2.86 3.35 -4.92", "H 2.18 -1.69 -5.68", "H 3.95 -2.04 -4.02", "H -1.53 1.48 -5.68", "H -1.01 3.14 -3.94", "H -1.75 -2.42 -4.44", "H 0.49 -4.29 -4.48", "H -0.04 -3.92 -2.13", "H -3.24 -1.11 -4.46", "H -4.68 0.71 -3.75"]}}, "run_times": ["r²SCAN+rVV10 and ωB97M-V on capped clusters or the free adsorbate, in a quadruple-zeta basis, in the DFT code (32 atoms): 9 s on one H200.", "r²SCAN+rVV10 and ωB97M-V on capped clusters or the free adsorbate, in a quadruple-zeta basis, in the DFT code (7 atoms): 15 s on 16 vCPUs (AMD EPYC).", "MP2 on capped clusters or the adsorbate, in triple- and quadruple-zeta bases, in the DFT code (32 atoms): 79 s on one H200.", "MP2 on capped clusters or the adsorbate, in triple- and quadruple-zeta bases, in the DFT code (7 atoms): 20 s on 16 vCPUs (AMD EPYC).", "the RPA on PBEsol's orbitals, for capped clusters or the adsorbate, in triple- and quadruple-zeta bases, in the DFT code (32 atoms): 78 s on one H200.", "the RPA on PBEsol's orbitals, for capped clusters or the adsorbate, in triple- and quadruple-zeta bases, in the DFT code (7 atoms): 26 s on 16 vCPUs (Intel Xeon).", "CCSD(T) on capped clusters or the free adsorbate, in a triple-zeta basis, in the DFT code (32 atoms): 25 s on one H200.", "CCSD(T) on capped clusters or the free adsorbate, in a triple-zeta basis, in the DFT code (7 atoms): 61 s on 16 vCPUs (Intel Xeon).", "the RPA on PBEsol's orbitals, in the DFT code, 2 runs (112 to 119 atoms): 83 to 84 s each on one H200.", "the RPA on PBEsol's orbitals, for the free adsorbate, in the DFT code (7 atoms): 30 s on one H200."]}